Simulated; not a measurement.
{"formula": "Tl2BiSbSe4", "space_group": "Imma", "property": "orbital make-up of the electronic states", "method": {"name": "r²SCAN+rVV10, with Löwdin's projections of the states", "program": "our DFT code", "known_error": "In our tests on 61 crystals, our DFT code and VASP agreed within 0.05 eV on a centre and 1 point on a share nine times in ten, but another choice of orbitals often changes a share by 10 to 60% of itself, and typically moves a centre by 0.1 eV, or by 0.3 for an early metal's d and 0.7 for a metal's p."}, "notes": ["Our DFT code projects the states on free atoms' orbitals, made orthogonal by Löwdin's method, and our own script averages over energy, so counts and shares are approximate.", "A shell's centre is the mean energy of the middle 80% of its filled states, over all its element's atoms, and its marks are the means around their 10% and 90% points. Its count includes its share of the bonds, so a formally empty shell has one too.", "Energies are from the Fermi level, and states are counted down to −17 eV. A shell may have gaps between its marks, so its centre is a mean and needn't be a level. Weight in a distant band can pull a mark far out, and the centre too.", "Densities of states are of both spins, and are converged to about 5%, except beside narrow peaks and in dips. Those at the Fermi level are averaged over about 0.1 eV, so beside a steep edge they take in its tail.", "The rest of the states lies in shells that aren't named, such as most elements' outer s, or in no orbital, as between the atoms.", "These states are calculated without spin–orbit coupling, which would split Bi 6p, Sb 5p, Se 4p and Tl 6p."], "caution": "The crystal's structure or ground state is in some doubt; see the notes after the results.", "structure": {"cell": {"a": 8.604, "b": 8.688, "c": 12.228}, "sites": [["Tl", "4a", 0, 0, 0], ["Tl", "4c", 0.25, 0.25, 0.25], ["Bi", "4b", 0, 0, 0.5], ["Sb", "4d", 0.25, 0.25, 0.75], ["Se", "8h", 0, 0.0227, 0.742], ["Se", "8i", 0.2337, 0.25, 0.5116]], "relaxed_in": "r²SCAN+rVV10", "starting_structure": "a calculated one from the Alexandria database"}, "values": {"filled_shells": {"Tl 6s": {"electrons_per_atom": 1.9, "centre_eV": -5.03, "lower_mark_eV": -6.5, "upper_mark_eV": -1.1}, "Tl 6p": {"electrons_per_atom": 1.1, "centre_eV": null, "lower_mark_eV": null, "upper_mark_eV": -1.4}, "Bi 6s": {"electrons_per_atom": 2.0, "centre_eV": -10.85, "lower_mark_eV": -14.1, "upper_mark_eV": -4.3}, "Bi 6p": {"electrons_per_atom": 2.3, "centre_eV": null, "lower_mark_eV": null, "upper_mark_eV": -2.1}, "Sb 5s": {"electrons_per_atom": 1.9, "centre_eV": -8.67, "lower_mark_eV": -12.4, "upper_mark_eV": -1.4}, "Sb 5p": {"electrons_per_atom": 2.4, "centre_eV": null, "lower_mark_eV": null, "upper_mark_eV": -2.3}, "Se 4p": {"electrons_per_atom": 4.5, "centre_eV": -2.95, "lower_mark_eV": -6.0, "upper_mark_eV": -1.1}}, "states_at_the_fermi_level_per_eV_per_atom": 0.006, "mean_states_per_eV_per_atom_in_ranges_from_the_fermi_level": {"−1.5 to 0 eV": 0.39, "−0.3 to 0 eV": 0.019, "0 to 0.3 eV": 0.018, "0 to 1.5 eV": 0.24}, "shares_at_the_fermi_level_percent": {"Se 4p": 34, "Sb 5p": 15, "Tl 6p": 14, "Bi 6p": 10, "Tl 6s": 9, "Sb 5s": 6, "the rest": 11}, "states_at_the_fermi_level_per_eV_per_atom_of_its_element": {"Tl 6s": 0.002, "Tl 6p": 0.003, "Bi 6s": 0.0, "Bi 6p": 0.005, "Sb 5s": 0.003, "Sb 5p": 0.008, "Se 4p": 0.004}}, "ground_state": {"method": "r²SCAN+rVV10", "program": "our DFT code", "energy_above_hull_meV_per_atom": 18, "magnetic_order": "none"}, "notes_on_the_results": {"notes": ["Part of Tl 6p lies far down, among the s bands, which pull its lower mark down to −13.7 eV, and can pull its centre too, which comes out at −5.20 eV, so neither is given as a value.", "Part of Bi 6p lies far down, among the s bands, which pull its lower mark down to −10.9 eV, and can pull its centre too, which comes out at −4.28 eV, so neither is given as a value.", "Part of Sb 5p lies far down, among the s bands, which pull its lower mark down to −10.5 eV, and can pull its centre too, which comes out at −4.31 eV, so neither is given as a value.", "Within 1.5 eV of the Fermi level the density of states, per eV and atom and averaged over about 0.1 eV, is highest (0.70) at −1.05 eV. Within 1.5 eV of the Fermi level it is lowest (0.006) at the Fermi level.", "The remaining notes are on the crystal's structure and ground state.", "The ground state's bands, in r²SCAN+rVV10, touch or overlap only slightly, and that functional can close a real gap."]}, "run_times": {"this_property": ["Our DFT code, r²SCAN+rVV10 single point with density of states (16 atoms, 6×6×6 k-mesh, 11×11×11 k-mesh for the density of states): 2.0 min on 16 vCPUs (Intel Xeon)."]}}